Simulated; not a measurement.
{"formula": "FePdSbO6", "space_group": "P-31c", "property": "effective masses", "method": {"name": "r²SCAN+U without spin–orbit coupling or phonons, as the bare bands' conductivity masses, averaged over each edge's carriers at 300 K", "program": "The DFT code and BoltzTraP2 26.3.1"}, "notes": ["A carrier's mass is the harmonic mean over directions.", "The distance to the next band is the least at one k-point, among the states within 0.1 eV of the edge.", "The moments are held in their order, which a real crystal may have lost at 300 K. Another order, even of nearly the same energy, can halve or double a heavy mass.", "These masses can depend strongly on the U, and with the same U two codes differed by a quarter in one of our tests. Real carriers in such a crystal may hop as small polarons, which are left out.", "Coordinates of k are in the reciprocal axes of the conventional cell.", "The remaining notes are on the crystal's structure and ground state.", "In our tests on oxides, the gap in r²SCAN with a U missed measured ones by 0.5 eV on average, and was about as often too wide as too narrow.", "r²SCAN+U can choose the wrong magnetic order, or give one to a crystal that really has none."], "caution": "Some of these results are doubtful; see the notes after them.", "structure": {"cell": {"a": 5.09, "c": 8.726}, "sites": [["Fe", "2b", 0, 0, 0], ["Pd", "2c", "1/3", "2/3", 0.25], ["Sb", "2d", "2/3", "1/3", 0.25], ["O", "12i", 0.001, 0.3402, 0.6275]], "relaxed_in": "r²SCAN+U (U = 2.5 eV on Fe)", "starting_structure": "a calculated one from the Alexandria database"}, "values": {"electron_mass_mₑ": 3.2, "electron_masses_by_direction_mₑ": {"in the ab plane": 2.9, "along c": 4.0}, "electron_density_of_states_mass_mₑ": 13, "effective_density_of_conduction_states_at_300_K_per_cm3": 1.2e+21, "conduction_bottom_at": "near k = (0.2, 0.07, 0.29)", "distance_to_the_next_conduction_band_of_its_spin_eV": 0.0, "hole_mass_mₑ": 2.5, "hole_masses_by_direction_mₑ": {"in the ab plane": 2.8, "along c": 2.1}, "hole_density_of_states_mass_mₑ": 5.6, "effective_density_of_valence_states_at_300_K_per_cm3": 3.3e+20, "valence_top_at": "L", "distance_to_the_next_valence_band_of_its_spin_eV": 0.06}, "ground_state": {"method": "r²SCAN+U", "program": "dft", "energy_above_hull_meV_per_atom": 60, "magnetic_order": "antiferromagnetic"}, "notes_on_the_results": {"notes": ["The conduction band comes within 0.02 eV of its bottom at a point near k = (0.3, 0.11, 0.01) too.", "The gap of these bands, 1.52 eV, is well under HSE06's, 2.76, but HSE06 can overstate the gaps of such compounds, so either may be the nearer."], "on_the_method": {"known_error": "We have no test on magnets or on bands as narrow as its electrons', whose masses depend strongly on the functional and the U, and whose real carriers often hop as small polarons."}}, "run_times": {"this_property": ["r²SCAN+U single point with band energies, 6 runs (18 atoms, 320 k-points, spin-polarised): from 11 s (bands at 1 k-point) to 37 s (bands at 320 k-points) on 16 vCPUs (AMD EPYC), summing to 2.8 min.", "BoltzTraP2, band interpolation and Boltzmann transport (18 atoms, 14 bands, 566 irreducible k-points): 13 s on 4 vCPUs (AMD EPYC).", "Together these used 46 vCPU-minutes."]}}